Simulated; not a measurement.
{"formula": "CrVO4", "space_group": "Pmn2_1", "property": "magnetic ground state among collinear orders", "method": {"name": "r²SCAN+U (U = 1 eV on Cr and 1 eV on V)", "program": "dft", "known_error": "On oxides and halides with a U in our tests, it told rightly whether a magnet has a net moment or is an antiferromagnet in 158 of 184, missed measured ordered moments by 0.3 μB on average, and gave an order to 10 of 11 that really have none. Its competing phases and elements may have used any of our builds. Put on one zero, their energies agreed within 0.13 meV per atom in nine of ten, but about one magnetic run in fifty ended in another state."}, "notes": ["The moments are spins alone, and a site's is that within a sphere whose radius is about 0.4 of its atom's shortest bond.", "A label such as Cr2 counts that element's sites, in the structure's order.", "In our tests on oxides, the gap in r²SCAN with a U missed measured ones by 0.5 eV on average, and was about as often too wide as too narrow."], "caution": "Some of these results are doubtful; see the notes after them.", "values": {"magnetic_order": "ferromagnetic", "kind_of_order_is_decided_in_this_method": true, "net_moment_μB_per_formula_unit": 3.0, "magnetisation_T": 0.59, "site_moments_μB": {"Cr2": 2.32, "Cr1": 2.35, "V2": 0.24, "V1": 0.19, "O2": -0.05, "O1": -0.06, "O3": -0.04, "O5": -0.03}, "list_of_orders_from_another_structure_or_filling": [{"order": "parallel spins", "energy_meV_per_magnetic_atom": 0}, {"order": "spins opposed in 1/4 of the Cr–Cr pairs at 3.50 Å and 5/12 at 5.36 Å", "energy_meV_per_magnetic_atom": 14.3}, {"order": "spins opposed in 1/4 of the Cr–Cr pairs at 3.50 Å and 7/12 at 5.36 Å", "energy_meV_per_magnetic_atom": 21}, {"order": "spins opposed in half of the Cr–Cr pairs at 3.50 Å and half at 5.36 Å", "energy_meV_per_magnetic_atom": 26}, {"order": "spins opposed in all of the Cr–Cr pairs at 3.50 Å and 1/3 at 5.36 Å", "energy_meV_per_magnetic_atom": 48}]}, "structure": {"cell": {"a": 6.36, "b": 6.509, "c": 5.766}, "sites": [["Cr", "2a", 0, 0.2399, 0], ["Cr", "2a", 0, 0.7514, 0.2477], ["V", "2a", 0, 0.2141, 0.5083], ["V", "2a", 0, 0.7241, 0.7686], ["O", "2a", 0, 0.5468, 0.9927], ["O", "2a", 0, 0.572, 0.5177], ["O", "2a", 0, 0.9407, 0.9824], ["O", "2a", 0, 0.9464, 0.5032], ["O", "4b", 0.1944, 0.247, 0.7337], ["O", "4b", 0.194, 0.2509, 0.2644]], "relaxed_in": "r²SCAN+U (U = 1 eV on Cr and 1 eV on V)", "starting_structure": "a calculated one from the Open Quantum Materials Database"}, "ground_state": {"method": "r²SCAN+U", "program": "dft", "energy_above_hull_meV_per_atom": 44}, "notes_on_the_results": {"notes": ["By their coarse meshes of k-points, the list's energies can be several meV off.", "The runs in the list of orders had another structure, spin state or filling of the orbitals than the ground state, so their energies don't measure the coupling of its spins.", "The crystal's relaxation began in space group I4_1md with 12 atoms in the primitive cell, and didn't keep that symmetry.", "The crystal lies 44 meV per atom above another structure of this formula, a measured one (COD 1537316) in space group Cmcm.", "The pairs that O bridges at over 140° are Cr–O–V at 3.61 Å (142°).", "This is the lowest state found from nine collinear starts. The list's distances and energies, per Cr, are from rougher runs with fewer k-points, on the structure to which parallel spins first relaxed. With the two compared states relaxed and with the full k-points, the best other state lies 5.7 meV per Cr higher. The best other state turns over less often than the simplest orders do, as with two layers up and two down, or unevenly, as with one spin in four. Against parallel spins, the lowest of the simplest lies at +26 meV per Cr in the rougher runs. The gap depends on the magnetic order: on the k-points of the final runs in r²SCAN+U, an order with opposed spins at +5.7 meV per Cr has a gap about 0.3 eV wider than the given order's. The list leaves out further states, from +28 up.", "Parallel spins gain 37 meV per Cr by a distortion that changes the crystal's symmetry, to which an opposed order led, and the comparison allows for that."]}}